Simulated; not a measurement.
{"formula": "Ti6VBi", "space_group": "Amm2", "property": "orbital make-up of the electronic states", "method": {"name": "r²SCAN, with Löwdin's projections of the states", "program": "our DFT code", "known_error": "In our tests on 61 crystals, our DFT code and VASP agreed within 0.05 eV on a centre and 1 point on a share nine times in ten, but another choice of orbitals often changes a share by 10 to 60% of itself, and typically moves a centre by 0.1 eV, or by 0.3 for an early metal's d and 0.7 for a metal's p."}, "notes": ["Our DFT code projects the states on free atoms' orbitals, made orthogonal by Löwdin's method, and our own script averages over energy, so counts and shares are approximate.", "A shell's centre is the mean energy of the middle 80% of its filled states, over all its element's atoms, and its marks are the means around their 10% and 90% points. Its count includes its share of the bonds, so a formally empty shell has one too.", "Energies are from the Fermi level, and states are counted down to −17 eV. A shell may have gaps between its marks, so its centre is a mean and needn't be a level. Weight in a distant band can pull a mark far out, and the centre too.", "Densities of states are of both spins, and are converged to about 5%, except beside narrow peaks and in dips. Those at the Fermi level are averaged over about 0.1 eV, so beside a steep edge they take in its tail.", "The rest of the states lies in shells that aren't named, such as most elements' outer s, or in no orbital, as between the atoms. Most metals' empty p shells aren't projected on, so their neighbours' counts and shares take in part of that weight.", "These states are calculated without spin–orbit coupling, which would split Bi 6p.", "The remaining notes are on the crystal's structure and ground state.", "r²SCAN can give a metal moments that are too large, or that the real one lacks, and can choose the wrong order."], "values": {"filled_shells": {"Ti 3d": {"electrons_per_atom": 3.0, "centre_eV": -1.25, "lower_mark_eV": -3.0, "upper_mark_eV": -0.3}, "V 3d": {"electrons_per_atom": 3.9, "centre_eV": -1.41, "lower_mark_eV": -2.3, "upper_mark_eV": -0.5}, "Bi 6s": {"electrons_per_atom": 1.6, "centre_eV": -12.18, "lower_mark_eV": -12.4, "upper_mark_eV": -9.7}, "Bi 6p": {"electrons_per_atom": 3.8, "centre_eV": -4.05, "lower_mark_eV": -5.4, "upper_mark_eV": -1.8}}, "states_at_the_fermi_level_per_eV_per_atom": 0.64, "mean_states_per_eV_per_atom_in_ranges_from_the_fermi_level": {"−1.5 to 0 eV": 1.31, "−0.3 to 0 eV": 0.97, "0 to 0.3 eV": 0.68, "0 to 1.5 eV": 1.11}, "shares_at_the_fermi_level_percent": {"Ti 3d": 75, "V 3d": 11, "Bi 6p": 1, "the rest": 13}, "states_at_the_fermi_level_per_eV_per_atom_of_its_element": {"Ti 3d": 0.64, "V 3d": 0.55, "Bi 6s": 0.013, "Bi 6p": 0.053}}, "structure": {"cell": {"a": 4.657, "b": 6.501, "c": 9.512}, "sites": [["Ti", "2a", 0, 0, 0], ["Ti", "2b", 0.5, 0, 0.2416], ["Ti", "4d", 0, 0.2291, 0.2444], ["Ti", "4e", 0.5, 0.2291, 0.5023], ["V", "2a", 0, 0, 0.4879], ["Bi", "2b", 0.5, 0, 0.7627]], "relaxed_in": "r²SCAN", "starting_structure": "a calculated one from the Alexandria database"}, "ground_state": {"method": "r²SCAN", "program": "our DFT code", "energy_above_hull_meV_per_atom": 53, "magnetic_order": "antiferromagnetic"}, "notes_on_the_results": {"notes": ["Within 1.5 eV of the Fermi level the density of states, per eV and atom and averaged over about 0.1 eV, is highest (1.90) at −0.85 eV. It stays above half of that from −1.98 to −0.43 eV, which reaches beyond those 1.5 eV. Within 1.5 eV of the Fermi level it is lowest (0.60) at +0.05 eV."]}, "run_times": {"this_property": ["Our DFT code, r²SCAN single point with density of states (16 atoms, 192 k-points, 980-point k-mesh for the density of states, spin-polarised): 3.4 min on 16 vCPUs (Intel Xeon)."]}}